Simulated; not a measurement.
{"pair": "Si–Ir", "atomic_numbers": [14, 77], "series": ["Short-range repulsion between Si and another atom", "Short-range repulsion between Ir and another atom"], "about": "The energy of two neutral atoms as they're pushed together, over that of the separate atoms in the same method. It sets how an ion scatters and slows in plasma etching, sputtering and implantation. Each value is that of the lowest electronic state found with the nuclei at rest. A real collision can be too fast to stay in that state, and can eject electrons, and in a solid the neighbours change the last few eV.", "method": "All-electron calculations in PySCF, spin-unrestricted, with scalar relativity (spin-free X2C), Gaussian nuclei, density fitting and no spin–orbit coupling. The basis is Dyall's uncontracted all-electron triple-zeta one, to which we added even-tempered diffuse functions, and d and f functions in its gaps. It has no counterpoise correction. Of the functionals, r²SCAN is the main one, and only ωB97M-V has a term for dispersion.", "search": "At each distance r²SCAN searched the spins and the numbers of filled σ, π, δ and φ orbitals, in the like double-zeta basis, with real orbitals and the symmetry C2v. It moved one electron at a time, tried the neighbouring distances' configurations and orbitals, and tried opposite spins on the two atoms. The other methods ranked up to twelve of its configurations within 2 eV of its lowest, in that basis. Its own lowest few and each of theirs were then run in the triple-zeta basis, where each method gives its lowest. They all start from r²SCAN's orbitals, so they can miss a state that it puts higher or lacks, as where Hartree–Fock would part the two spins further, or slide into another of the same symmetry. No solution's stability was tested, so one may be a saddle point, and too high. For each free atom, up to eight within 2 eV were run in every method. A d-block atom was also run from every high-spin filling of its s and d orbitals, and of their hybrids. Under about 100 eV, Hartree–Fock then made a like search of its own for the pair, and gives the lower of its two results. MP2 and CCSD(T) weren't run on that search's states.", "correlated_methods": "CCSD(T) is unrestricted MP2 in the triple-zeta basis, plus the difference between CCSD(T) and MP2 in the double-zeta one, without its highest empty orbitals. For the pair it's the lowest over the configurations that are lowest in r²SCAN, ωB97M-V or MP2. A run with an amplitude over 0.6 has broken down, and isn't counted, for the pair or for an atom. CCSD(T) also needs the same Hartree–Fock determinant in both bases. So under 100 eV it isn't given where a jump in the difference between their MP2 correlation energies suggests otherwise, as at about 0.2% of points. MP2 and CCSD(T) correlate the outer 13 of the 91 electrons, and are given only at distances where a gap still lies between those and the rest. In MP2 tests of four heavy pairs that freeze shallow shells, that raised the repulsion by up to 4% at 20 to 110 eV, and by up to 16% at a few eV.", "formulas": "ZBL, Kr–C and Molière aren't calculations of this pair. They're the general screened Coulomb formulas that simulators of sputtering and implantation use, with the last two on Firsov's screening length, as in SDTrimSP's manual (Mutzke et al., report IPP 2019-02).", "numerical_checks": "A sample of 89 pairs was searched again, about twice as widely. Atoms with open d shells are the hardest to search, and there is one such atom in 39 of those pairs, and two in 14. Of the sample's 1845 distances, the second search was over 0.05 eV lower at 5 (at worst by 0.08 eV, for Mg–La at 2.2 Å, or 4% of its energy of 2.11 eV), and the first at 4 (at worst by 0.12 eV, for Br–Zr at 2 Å, or 7.1% of its energy of -1.67 eV). At 24 test geometries of 12 pairs, a much finer grid, exact integrals on the same density, and dropping fewer nearly dependent functions each moved r²SCAN's repulsion by at most 0.004 eV, and at most 0.7%.", "lab_check": "This sort of pair hasn't been checked against measurements, which we have only for pairs of noble gases. Pairs of noble gases missed our check against 26 curves of 14 pairs, which were fitted to the scattering of fast beams between 1954 and 1974, and mostly come from one review (Leonas, Sov. Phys. Usp. 15, 266 (1973)). At the middles of those curves, from 0.4 to 78 eV, r²SCAN's closest approach is off by a mean 5.4% (the mark was 5%, the signed mean is +3.7% and the worst 13%), CCSD(T)'s by 5.4% and the ZBL formula's by 9.7%. In its changes between pairs, of a mean 0.61 Å, r²SCAN is off by 21% (the mark was a third), with the right sign in 219 of the 222 over 0.1 Å.", "doubts": ["All the methods lack spin–orbit coupling, which is strong in Ir. In rough tests of six pairs with W, Pt, Pb or Bi (smeared r²SCAN without spin, in the double-zeta basis), it raised the repulsion by 8 to 48% at 2 to 5 eV, and moved it by up to 5% near 35 eV, and by at most 0.6% over 200 eV. So the last few eV are probably too low, and the free atom's spin needn't be the real one's."], "free_atoms_in_r²SCAN": {"Si": {"spin": 2, "highest_filled_level_eV": -4.9}, "Ir": {"spin": 3, "highest_filled_level_eV": -5.71}}, "energies_eV": [{"distance_Å": 0.25, "r²SCAN": 10037.5, "LDA": 10021.5, "PBE0": 10034.1, "ωB97M-V": 10037.4, "Hartree–Fock": 10042.4, "ZBL": 10829.4, "Kr–C": 10123.4, "Molière": 10250.6}, {"distance_Å": 0.3, "r²SCAN": 6411.1, "LDA": 6397.8, "PBE0": 6408.9, "ωB97M-V": 6411.6, "Hartree–Fock": 6416.8, "ZBL": 6986.5, "Kr–C": 6529.0, "Molière": 6881.4}, {"distance_Å": 0.35, "r²SCAN": 4303.8, "LDA": 4292.0, "PBE0": 4302.0, "ωB97M-V": 4304.5, "Hartree–Fock": 4309.8, "ZBL": 4707.2, "Kr–C": 4388.0, "Molière": 4831.5}, {"distance_Å": 0.4, "r²SCAN": 2995.3, "LDA": 2984.5, "PBE0": 2993.7, "ωB97M-V": 2995.8, "Hartree–Fock": 3001.6, "ZBL": 3281.0, "Kr–C": 3044.1, "Molière": 3499.6}, {"distance_Å": 0.45, "r²SCAN": 2127.1, "LDA": 2117.9, "PBE0": 2125.8, "ωB97M-V": 2127.6, "Hartree–Fock": 2132.3, "ZBL": 2349.9, "Kr–C": 2166.5, "Molière": 2591.9}, {"distance_Å": 0.5, "r²SCAN": 1534.8, "LDA": 1526.9, "PBE0": 1533.8, "ωB97M-V": 1535.3, "Hartree–Fock": 1538.7, "MP2": 1536.6, "CCSD(T)": 1537.2, "ZBL": 1720.9, "Kr–C": 1574.9, "Molière": 1951.3}, {"distance_Å": 0.6, "r²SCAN": 845.1, "LDA": 839.5, "PBE0": 844.8, "ωB97M-V": 845.9, "Hartree–Fock": 848.8, "MP2": 846.6, "CCSD(T)": 847.3, "ZBL": 972.2, "Kr–C": 875.9, "Molière": 1144.8}, {"distance_Å": 0.7, "r²SCAN": 498.2, "LDA": 493.6, "PBE0": 498.2, "ωB97M-V": 499.0, "Hartree–Fock": 502.1, "MP2": 499.8, "CCSD(T)": 500.5, "ZBL": 578.7, "Kr–C": 513.4, "Molière": 693.4}, {"distance_Å": 0.8, "r²SCAN": 304.7, "LDA": 300.8, "PBE0": 304.8, "ωB97M-V": 305.5, "Hartree–Fock": 308.8, "MP2": 306.4, "CCSD(T)": 307.1, "ZBL": 358.2, "Kr–C": 312.9, "Molière": 429.3}, {"distance_Å": 0.9, "r²SCAN": 188.6, "LDA": 185.0, "PBE0": 188.7, "ωB97M-V": 189.2, "Hartree–Fock": 192.4, "MP2": 190.0, "CCSD(T)": 190.8, "ZBL": 228.5, "Kr–C": 196.3, "Molière": 270.1}, {"distance_Å": 1.0, "r²SCAN": 116.7, "LDA": 113.5, "PBE0": 116.9, "ωB97M-V": 117.1, "Hartree–Fock": 121.1, "MP2": 117.6, "CCSD(T)": 118.4, "ZBL": 149.4, "Kr–C": 125.8, "Molière": 172.1}, {"distance_Å": 1.1, "r²SCAN": 71.02, "LDA": 68.23, "PBE0": 71.24, "ωB97M-V": 71.45, "Hartree–Fock": 75.39, "MP2": 71.36, "CCSD(T)": 72.24, "ZBL": 99.81, "Kr–C": 81.99, "Molière": 110.8}, {"distance_Å": 1.2, "r²SCAN": 42.7, "LDA": 40.23, "PBE0": 42.96, "ωB97M-V": 43.11, "Hartree–Fock": 47.03, "MP2": 42.65, "CCSD(T)": 43.65, "ZBL": 67.96, "Kr–C": 54.11, "Molière": 71.92}, {"distance_Å": 1.3, "r²SCAN": 24.9, "LDA": 22.64, "PBE0": 25.13, "ωB97M-V": 25.25, "Hartree–Fock": 29.05, "MP2": 24.64, "CCSD(T)": 25.65, "ZBL": 47.07, "Kr–C": 36.06, "Molière": 47.01}, {"distance_Å": 1.4, "r²SCAN": 13.48, "LDA": 11.38, "PBE0": 13.68, "ωB97M-V": 13.77, "Hartree–Fock": 17.53, "MP2": 13.04, "CCSD(T)": 14.08, "ZBL": 33.12, "Kr–C": 24.22, "Molière": 30.91}, {"distance_Å": 1.5, "r²SCAN": 6.117, "LDA": 4.106, "PBE0": 6.297, "ωB97M-V": 6.367, "Hartree–Fock": 10.18, "MP2": 5.532, "CCSD(T)": 6.613, "ZBL": 23.64, "Kr–C": 16.38, "Molière": 20.43}, {"distance_Å": 1.6, "r²SCAN": 1.399, "LDA": -0.555, "PBE0": 1.581, "ωB97M-V": 1.641, "Hartree–Fock": 5.54, "MP2": 0.703, "CCSD(T)": 1.819, "ZBL": 17.1, "Kr–C": 11.13, "Molière": 13.56}, {"distance_Å": 1.8, "r²SCAN": -3.582, "LDA": -5.211, "PBE0": -3.279, "ωB97M-V": -3.182, "Hartree–Fock": 0.446, "MP2": -3.936, "CCSD(T)": -3.228, "ZBL": 9.263, "Kr–C": 5.209, "Molière": 6.043}, {"distance_Å": 2.0, "r²SCAN": -5.158, "LDA": -6.701, "PBE0": -4.819, "ωB97M-V": -4.685, "Hartree–Fock": -1.226, "MP2": -5.562, "CCSD(T)": -4.781, "ZBL": 5.22, "Kr–C": 2.47, "Molière": 2.727}], "closest_approach": {"about": "The turning point of a head-on collision with that energy in the centre-of-mass frame, by interpolating each method's energies.", "values": [{"energy_eV": 1, "distance_Å": {"r²SCAN": 1.611, "LDA": 1.561, "PBE0": 1.616, "ωB97M-V": 1.618, "Hartree–Fock": 1.764, "MP2": 1.592, "CCSD(T)": 1.623, "ZBL": 2.638, "Kr–C": 2.246, "Molière": 2.256}, "formulas'_errors_in_%_of_r²SCAN's_distance": {"ZBL": 63.7, "Kr–C": 39.4, "Molière": 40.0}, "of_the_methods_but_Hartree–Fock": {"spread_in_%_of_r²SCAN's_distance": 3.8, "against_ZBL": "all stop the atoms closer together"}}, {"energy_eV": 3, "distance_Å": {"r²SCAN": 1.561, "LDA": 1.52, "PBE0": 1.564, "ωB97M-V": 1.566, "Hartree–Fock": 1.675, "MP2": 1.546, "CCSD(T)": 1.571, "ZBL": 2.204, "Kr–C": 1.948, "Molière": 1.976}, "formulas'_errors_in_%_of_r²SCAN's_distance": {"ZBL": 41.3, "Kr–C": 24.8, "Molière": 26.6}, "of_the_methods_but_Hartree–Fock": {"spread_in_%_of_r²SCAN's_distance": 3.2, "against_ZBL": "all stop the atoms closer together"}}, {"energy_eV": 10, "distance_Å": {"r²SCAN": 1.442, "LDA": 1.416, "PBE0": 1.444, "ωB97M-V": 1.445, "Hartree–Fock": 1.503, "MP2": 1.435, "CCSD(T)": 1.449, "ZBL": 1.774, "Kr–C": 1.628, "Molière": 1.675}, "formulas'_errors_in_%_of_r²SCAN's_distance": {"ZBL": 23.1, "Kr–C": 12.9, "Molière": 16.2}, "of_the_methods_but_Hartree–Fock": {"spread_in_%_of_r²SCAN's_distance": 2.3, "against_ZBL": "all stop the atoms closer together"}}, {"energy_eV": 30, "distance_Å": {"r²SCAN": 1.266, "LDA": 1.253, "PBE0": 1.268, "ωB97M-V": 1.269, "Hartree–Fock": 1.293, "MP2": 1.265, "CCSD(T)": 1.271, "ZBL": 1.429, "Kr–C": 1.346, "Molière": 1.407}, "formulas'_errors_in_%_of_r²SCAN's_distance": {"ZBL": 12.8, "Kr–C": 6.3, "Molière": 11.1}, "of_the_methods_but_Hartree–Fock": {"spread_in_%_of_r²SCAN's_distance": 1.5, "against_ZBL": "all stop the atoms closer together"}}, {"energy_eV": 100, "distance_Å": {"r²SCAN": 1.031, "LDA": 1.025, "PBE0": 1.032, "ωB97M-V": 1.032, "Hartree–Fock": 1.041, "MP2": 1.033, "CCSD(T)": 1.035, "ZBL": 1.1, "Kr–C": 1.053, "Molière": 1.124}, "formulas'_errors_in_%_of_r²SCAN's_distance": {"ZBL": 6.6, "Kr–C": 2.1, "Molière": 8.9}, "of_the_methods_but_Hartree–Fock": {"spread_in_%_of_r²SCAN's_distance": 0.9, "against_ZBL": "all stop the atoms closer together"}}, {"energy_eV": 300, "distance_Å": {"r²SCAN": 0.803, "LDA": 0.801, "PBE0": 0.803, "ωB97M-V": 0.804, "Hartree–Fock": 0.806, "MP2": 0.804, "CCSD(T)": 0.805, "ZBL": 0.839, "Kr–C": 0.809, "Molière": 0.877}, "formulas'_errors_in_%_of_r²SCAN's_distance": {"ZBL": 4.4, "Kr–C": 0.7, "Molière": 9.2}, "of_the_methods_but_Hartree–Fock": {"spread_in_%_of_r²SCAN's_distance": 0.5, "against_ZBL": "all stop the atoms closer together"}}, {"energy_eV": 1000, "distance_Å": {"r²SCAN": 0.57, "LDA": 0.569, "PBE0": 0.57, "ωB97M-V": 0.571, "Hartree–Fock": 0.571, "MP2": 0.571, "CCSD(T)": 0.571, "ZBL": 0.595, "Kr–C": 0.576, "Molière": 0.626}, "formulas'_errors_in_%_of_r²SCAN's_distance": {"ZBL": 4.3, "Kr–C": 1.1, "Molière": 9.8}, "of_the_methods_but_Hartree–Fock": {"spread_in_%_of_r²SCAN's_distance": 0.2, "against_ZBL": "all stop the atoms closer together"}}, {"energy_eV": 3000, "distance_Å": {"r²SCAN": 0.3998, "LDA": 0.3993, "PBE0": 0.3997, "ωB97M-V": 0.3998, "Hartree–Fock": 0.4001, "ZBL": 0.4131, "Kr–C": 0.4021, "Molière": 0.4253}, "formulas'_errors_in_%_of_r²SCAN's_distance": {"ZBL": 3.3, "Kr–C": 0.6, "Molière": 6.4}, "of_the_methods_but_Hartree–Fock": {"spread_in_%_of_r²SCAN's_distance": 0.1, "against_ZBL": "all stop the atoms closer together"}}]}, "momentum_transfer_cross_section": {"about": "The classical scattering integral of 1 − cos θ over the impact area, at that energy in the centre-of-mass frame, by our own quadrature. A calculated curve counts only where it's positive, so the pair's attraction is left out. The nuclear stopping is the energy that the moving atom loses to one at rest, integrated over the impact area, and so is that area times half its loss in a head-on collision. It's for the elements' mean masses, and leaves out electronic stopping.", "values": [{"energy_eV": 100, "area_Å²": {"r²SCAN": 3.85, "LDA": 3.8, "PBE0": 3.86, "ωB97M-V": 3.86, "Hartree–Fock": 3.93, "MP2": 3.86, "CCSD(T)": 3.88, "ZBL": 4.45, "Kr–C": 4.06, "Molière": 4.55}, "formulas'_errors_in_%_of_r²SCAN's_area": {"ZBL": 15.5, "Kr–C": 5.3, "Molière": 18.1}, "nuclear_stopping": {"Si on Ir": {"energy_in_the_laboratory_eV": 115, "eV_Å²": {"r²SCAN": 98.3, "ZBL": 114.0}}, "Ir on Si": {"energy_in_the_laboratory_eV": 784, "eV_Å²": {"r²SCAN": 673.0, "ZBL": 777.0}}}}, {"energy_eV": 300, "area_Å²": {"r²SCAN": 2.44, "LDA": 2.43, "PBE0": 2.44, "ωB97M-V": 2.45, "Hartree–Fock": 2.46, "MP2": 2.45, "CCSD(T)": 2.46, "ZBL": 2.66, "Kr–C": 2.47, "Molière": 2.87}, "formulas'_errors_in_%_of_r²SCAN's_area": {"ZBL": 8.9, "Kr–C": 1.1, "Molière": 17.5}, "nuclear_stopping": {"Si on Ir": {"energy_in_the_laboratory_eV": 344, "eV_Å²": {"r²SCAN": 187.0, "ZBL": 204.0}}, "Ir on Si": {"energy_in_the_laboratory_eV": 2353, "eV_Å²": {"r²SCAN": 1280.0, "ZBL": 1390.0}}}}, {"energy_eV": 1000, "area_Å²": {"r²SCAN": 1.29, "LDA": 1.28, "PBE0": 1.29, "ωB97M-V": 1.29, "Hartree–Fock": 1.29, "MP2": 1.29, "CCSD(T)": 1.29, "ZBL": 1.39, "Kr–C": 1.31, "Molière": 1.55}, "formulas'_errors_in_%_of_r²SCAN's_area": {"ZBL": 8.1, "Kr–C": 1.3, "Molière": 20.2}, "nuclear_stopping": {"Si on Ir": {"energy_in_the_laboratory_eV": 1146, "eV_Å²": {"r²SCAN": 329.0, "ZBL": 355.0}}, "Ir on Si": {"energy_in_the_laboratory_eV": 7844, "eV_Å²": {"r²SCAN": 2250.0, "ZBL": 2430.0}}}}, {"energy_eV": 3000, "area_Å²": {"r²SCAN": 0.656, "LDA": 0.654, "PBE0": 0.656, "ωB97M-V": 0.656, "Hartree–Fock": 0.657, "ZBL": 0.703, "Kr–C": 0.664, "Molière": 0.768}, "formulas'_errors_in_%_of_r²SCAN's_area": {"ZBL": 7.2, "Kr–C": 1.3, "Molière": 17.1}, "nuclear_stopping": {"Si on Ir": {"energy_in_the_laboratory_eV": 3438, "eV_Å²": {"r²SCAN": 502.0, "ZBL": 538.0}}, "Ir on Si": {"energy_in_the_laboratory_eV": 23532, "eV_Å²": {"r²SCAN": 3430.0, "ZBL": 3680.0}}}}]}, "electronic_states": {"about": "In r²SCAN. The screening is the energy as a share of the bare nuclei's repulsion. The spin is the excess of electrons with one spin over those with the other, or 2S. Where S² is well over S(S + 1), the determinant mixes several spin states, and its spin needn't be the true ground state's. Other methods' spins are given where their lowest configuration's differs. A dipole is positive if the second atom's end is. The next configuration's energy is over the lowest's, and is given only where one that was run lies within 1 eV. It has to differ in its numbers of σ, π, δ or φ electrons, or of doubly filled orbitals.", "values": [{"distance_Å": 0.25, "screening": 0.162, "electrons": "34 σ, 37 π, 16 δ, 4 φ", "spin": 1, "S²": 0.76, "highest_filled_level_eV": -3.43, "dipole_D": -2.48, "spin_in_other_methods": {"Hartree–Fock": 3}, "next_configuration_eV": 0.34, "starts_tried": 10}, {"distance_Å": 0.3, "screening": 0.124, "electrons": "33 σ, 38 π, 16 δ, 4 φ", "spin": 3, "S²": 3.75, "highest_filled_level_eV": -4.17, "dipole_D": -4.0, "starts_tried": 12}, {"distance_Å": 0.35, "screening": 0.097, "electrons": "33 σ, 38 π, 16 δ, 4 φ", "spin": 3, "S²": 3.75, "highest_filled_level_eV": -4.38, "dipole_D": -3.68, "starts_tried": 13}, {"distance_Å": 0.4, "screening": 0.0772, "electrons": "34 σ, 37 π, 16 δ, 4 φ", "spin": 1, "S²": 0.76, "highest_filled_level_eV": -4.21, "dipole_D": -2.03, "next_configuration_eV": 0.95, "starts_tried": 10}, {"distance_Å": 0.45, "screening": 0.0617, "electrons": "34 σ, 37 π, 16 δ, 4 φ", "spin": 1, "S²": 0.76, "highest_filled_level_eV": -4.38, "dipole_D": -1.27, "next_configuration_eV": 0.82, "starts_tried": 9}, {"distance_Å": 0.5, "screening": 0.0494, "electrons": "34 σ, 37 π, 16 δ, 4 φ", "spin": 1, "S²": 0.76, "highest_filled_level_eV": -4.78, "dipole_D": -0.86, "spin_in_other_methods": {"Hartree–Fock": 3}, "next_configuration_eV": 0.14, "starts_tried": 9}, {"distance_Å": 0.6, "screening": 0.0327, "electrons": "33 σ, 38 π, 16 δ, 4 φ", "spin": 3, "S²": 3.76, "highest_filled_level_eV": -5.86, "dipole_D": 0.57, "starts_tried": 11}, {"distance_Å": 0.7, "screening": 0.0225, "electrons": "33 σ, 38 π, 16 δ, 4 φ", "spin": 3, "S²": 3.76, "highest_filled_level_eV": -6.0, "dipole_D": 0.9, "starts_tried": 11}, {"distance_Å": 0.8, "screening": 0.0157, "electrons": "33 σ, 38 π, 16 δ, 4 φ", "spin": 3, "S²": 3.76, "highest_filled_level_eV": -5.48, "dipole_D": 1.67, "starts_tried": 12}, {"distance_Å": 0.9, "screening": 0.0109, "electrons": "33 σ, 38 π, 16 δ, 4 φ", "spin": 3, "S²": 3.76, "highest_filled_level_eV": -4.89, "dipole_D": 2.43, "spin_in_other_methods": {"LDA": 1, "ωB97M-V": 1}, "next_configuration_eV": 0.21, "starts_tried": 13}, {"distance_Å": 1.0, "screening": 0.00752, "electrons": "34 σ, 37 π, 16 δ, 4 φ", "spin": 1, "S²": 0.78, "highest_filled_level_eV": -3.81, "dipole_D": 3.41, "spin_in_other_methods": {"Hartree–Fock": 3}, "next_configuration_eV": 0.05, "starts_tried": 12}, {"distance_Å": 1.1, "screening": 0.00503, "electrons": "35 σ, 36 π, 16 δ, 4 φ", "spin": 1, "S²": 0.75, "highest_filled_level_eV": -4.06, "dipole_D": -1.67, "next_configuration_eV": 0.85, "starts_tried": 9}, {"distance_Å": 1.2, "screening": 0.0033, "electrons": "35 σ, 36 π, 16 δ, 4 φ", "spin": 1, "S²": 0.76, "highest_filled_level_eV": -4.35, "dipole_D": -1.52, "starts_tried": 28}, {"distance_Å": 1.3, "screening": 0.00209, "electrons": "35 σ, 36 π, 16 δ, 4 φ", "spin": 1, "S²": 0.76, "highest_filled_level_eV": -4.62, "dipole_D": -1.33, "starts_tried": 25}, {"distance_Å": 1.4, "screening": 0.00122, "electrons": "35 σ, 36 π, 16 δ, 4 φ", "spin": 1, "S²": 0.76, "highest_filled_level_eV": -4.89, "dipole_D": -0.99, "starts_tried": 25}, {"distance_Å": 1.5, "screening": 0.000591, "electrons": "35 σ, 36 π, 16 δ, 4 φ", "spin": 1, "S²": 0.76, "highest_filled_level_eV": -4.69, "dipole_D": -0.61, "next_configuration_eV": 0.66, "starts_tried": 25}, {"distance_Å": 1.6, "screening": 0.000144, "electrons": "35 σ, 36 π, 16 δ, 4 φ", "spin": 1, "S²": 0.76, "highest_filled_level_eV": -4.53, "dipole_D": -0.25, "next_configuration_eV": 0.23, "starts_tried": 34}, {"distance_Å": 1.8, "screening": -0.000415, "electrons": "36 σ, 36 π, 15 δ, 4 φ", "spin": 1, "S²": 0.76, "highest_filled_level_eV": -5.23, "dipole_D": -0.06, "next_configuration_eV": 0.28, "starts_tried": 30}, {"distance_Å": 2.0, "screening": -0.000665, "electrons": "36 σ, 36 π, 15 δ, 4 φ", "spin": 1, "S²": 0.78, "highest_filled_level_eV": -5.21, "dipole_D": -0.19, "next_configuration_eV": 0.51, "starts_tried": 24}]}, "convergence_with_the_basis": [{"distance_Å": 0.4, "r²SCAN_eV": {"double_zeta": 3023.7, "triple_zeta": 2995.3, "quadruple_zeta": 2991.4}, "triple_over_quadruple_in_%": 0.1}, {"distance_Å": 0.8, "r²SCAN_eV": {"double_zeta": 309.1, "triple_zeta": 304.7, "quadruple_zeta": 303.9}, "triple_over_quadruple_in_%": 0.3}, {"distance_Å": 1.3, "r²SCAN_eV": {"double_zeta": 25.53, "triple_zeta": 24.9, "quadruple_zeta": 24.79}, "triple_over_quadruple_in_%": 0.4}, {"distance_Å": 1.6, "r²SCAN_eV": {"double_zeta": 1.687, "triple_zeta": 1.399, "quadruple_zeta": 1.356}, "triple_over_quadruple_in_%": 3.1}], "against_VASP": {"about": "How close VASP's PAW files can come. These are other runs than those above: r²SCAN without spin and with Fermi smearing of 0.3 eV, for the pair and its atoms, so that both codes treat spin and occupations alike. The values are free energies. VASP had its PBE-made files, a cubic box of 11 Å and the stated cutoff. Its error is against PySCF with all electrons, and includes those of its frozen cores, its overlapping spheres, its cutoff and its box, and that of PySCF's basis. The box's reached 3.5% in tests with Cs, at 3 eV. VASP's error is given as a percentage only where the all-electron repulsion is over 3 eV. A null is a run that didn't converge or finish, as VASP's may not where its spheres overlap far.", "values": [{"distance_Å": 0.9, "all_electrons_eV": 187.7, "VASP_eV": {"Si and Ir at 400 eV": 76.57, "Si_sv_GW and Ir_sv_GW at 900 eV": 223.6}, "error_in_%": {"Si and Ir at 400 eV": -59.2, "Si_sv_GW and Ir_sv_GW at 900 eV": 19.1}}, {"distance_Å": 1.0, "all_electrons_eV": 115.5, "VASP_eV": {"Si and Ir at 400 eV": 53.79, "Si_sv_GW and Ir_sv_GW at 900 eV": 131.3}, "error_in_%": {"Si and Ir at 400 eV": -53.4, "Si_sv_GW and Ir_sv_GW at 900 eV": 13.7}}, {"distance_Å": 1.1, "all_electrons_eV": 70.25, "VASP_eV": {"Si and Ir at 400 eV": 37.66, "Si_sv_GW and Ir_sv_GW at 900 eV": 76.32}, "error_in_%": {"Si and Ir at 400 eV": -46.4, "Si_sv_GW and Ir_sv_GW at 900 eV": 8.6}}, {"distance_Å": 1.2, "all_electrons_eV": 41.96, "VASP_eV": {"Si and Ir at 400 eV": 25.78, "Si_sv_GW and Ir_sv_GW at 900 eV": 44.01}, "error_in_%": {"Si and Ir at 400 eV": -38.5, "Si_sv_GW and Ir_sv_GW at 900 eV": 4.9}}, {"distance_Å": 1.3, "all_electrons_eV": 24.08, "VASP_eV": {"Si and Ir at 400 eV": 16.71, "Si_sv_GW and Ir_sv_GW at 900 eV": 24.79}, "error_in_%": {"Si and Ir at 400 eV": -30.6, "Si_sv_GW and Ir_sv_GW at 900 eV": 3.0}}, {"distance_Å": 1.4, "all_electrons_eV": 12.59, "VASP_eV": {"Si and Ir at 400 eV": 9.6, "Si_sv_GW and Ir_sv_GW at 900 eV": 12.91}, "error_in_%": {"Si and Ir at 400 eV": -23.7, "Si_sv_GW and Ir_sv_GW at 900 eV": 2.5}}, {"distance_Å": 1.5, "all_electrons_eV": 5.109, "VASP_eV": {"Si and Ir at 400 eV": 4.076, "Si_sv_GW and Ir_sv_GW at 900 eV": 5.27}, "error_in_%": {"Si and Ir at 400 eV": -20.2, "Si_sv_GW and Ir_sv_GW at 900 eV": 3.2}}, {"distance_Å": 1.6, "all_electrons_eV": 0.272, "VASP_eV": {"Si and Ir at 400 eV": 0.009, "Si_sv_GW and Ir_sv_GW at 900 eV": 0.342}}, {"distance_Å": 1.8, "all_electrons_eV": -4.607, "VASP_eV": {"Si and Ir at 400 eV": -4.545, "Si_sv_GW and Ir_sv_GW at 900 eV": -4.6}}, {"distance_Å": 2.0, "all_electrons_eV": -6.041, "VASP_eV": {"Si and Ir at 400 eV": -5.994, "Si_sv_GW and Ir_sv_GW at 900 eV": -6.041}}, {"distance_Å": 2.2, "all_electrons_eV": -5.918, "VASP_eV": {"Si and Ir at 400 eV": -5.893, "Si_sv_GW and Ir_sv_GW at 900 eV": -5.917}}]}, "run_times": ["a free atom's levels in PySCF, in r²SCAN and then Hartree–Fock, to choose its frozen core, 2 runs (1 atoms): 2 to 10 s each on 16 vCPUs (AMD EPYC).", "all-electron runs of a free atom in PySCF: a search of its configurations in r²SCAN, and then LDA, PBE0, ωB97M-V, Hartree–Fock, MP2 and CCSD(T), 2 runs (1 atoms): 9 to 340 s each on 16 vCPUs (AMD EPYC).", "all-electron runs of the pair at each distance in PySCF: a search of its configurations in r²SCAN, and then LDA, PBE0, ωB97M-V, Hartree–Fock, MP2 and CCSD(T) (2 atoms): 2,730 s on 32 vCPUs (AMD EPYC).", "a search of the pair's configurations, in all-electron Hartree–Fock in PySCF (2 atoms): 2,472 s on 16 vCPUs (Intel Xeon).", "all-electron runs of a free atom in PySCF, from each high-spin filling of its s and d orbitals: r²SCAN, LDA, PBE0, ωB97M-V, Hartree–Fock, MP2 and CCSD(T) (1 atoms): 779 s on 16 vCPUs (AMD EPYC).", "all-electron r²SCAN single points without spin in PySCF, of the pair and its atoms (2 atoms): 169 s on 16 vCPUs (AMD EPYC)."]}